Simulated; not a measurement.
{"formula": "La2Co2Ga", "space_group": "Immm", "property": "altermagnetism and spin splitting", "method": {"name": "r²SCAN", "program": "dft", "known_error": "Its classing of a given order agreed with a second analysis for all 137 antiferromagnets in our tests, so it is as sure as the calculated order and structure."}, "notes": ["In the calculated order, spins are opposed in all of the Co–Co pairs at 2.61 Å and in none at 3.17 Å. The real crystal's pattern can be another.", "The remaining notes are on the crystal's structure and ground state.", "r²SCAN puts the magnetic metals Cr, Fe and Co too low in energy beside many of their compounds, so one that has been made can seem unstable, most of all where that element is among its competing phases.", "r²SCAN can give a metal moments that are too large, or that the real one lacks, and can choose the wrong order."], "caution": "The crystal's structure or ground state is in some doubt; see the notes after the results.", "structure": {"cell": {"a": 4.21, "b": 5.775, "c": 8.6}, "sites": [["La", "4i", 0, 0, 0.3082], ["Co", "4g", 0, 0.2259, 0], ["Ga", "2b", 0, 0.5, 0.5]], "relaxed_in": "r²SCAN", "starting_structure": "a guess, made by putting other elements into another crystal's structure, and relaxing or resizing it with learned potentials"}, "values": {"is_altermagnet": false, "largest_spin_moment_within_a_sphere_μB": 1.2}, "ground_state": {"method": "r²SCAN", "program": "dft", "energy_above_hull_meV_per_atom": 148, "magnetic_order": "antiferromagnetic"}, "notes_on_the_results": {"notes": ["It isn't an altermagnet, since a translation takes one spin's atoms to the other's, which makes the two spins' bands the same at every k-point. None of the orders that were searched is one.", "The remaining notes are on the crystal's structure and ground state.", "Another structure of this formula, one from Alexandria in space group C2/c, lies 30 meV per atom below the crystal.", "In its magnetic order, a distortion strains the crystal by up to 0.5% and shifts atoms by up to 0.01 Å, which is averaged out in the structure that is given."]}}